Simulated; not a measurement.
{"formula": "SrMg2Cu2", "space_group": "C2/m", "property": "orbital make-up of the electronic states", "method": {"name": "r²SCAN, with Löwdin's projections of the states", "program": "our DFT code", "known_error": "In our tests on 61 crystals, our DFT code and VASP agreed within 0.05 eV on a centre and 1 point on a share nine times in ten, but another choice of orbitals often changes a share by 10 to 60% of itself, and typically moves a centre by 0.1 eV, or by 0.3 for an early metal's d and 0.7 for a metal's p."}, "notes": ["Our DFT code projects the states on free atoms' orbitals, made orthogonal by Löwdin's method, and our own script averages over energy, so counts and shares are approximate.", "A shell's centre is the mean energy of the middle 80% of its filled states, over all its element's atoms, and its marks are the means around their 10% and 90% points. Its count includes its share of the bonds, so a formally empty shell has one too.", "Energies are from the Fermi level, and states are counted down to −12 eV. A shell may have gaps between its marks, so its centre is a mean and needn't be a level. Weight in a distant band can pull a mark far out, and the centre too.", "Densities of states are of both spins, and are converged to about 5%, except beside narrow peaks and in dips. Those at the Fermi level are averaged over about 0.1 eV, so beside a steep edge they take in its tail.", "The empty d shell of Sr is projected on for the shares, and not for the counts.", "The d shell of Sr is wide enough to take in part of the neighbours' states, so its weight at the Fermi level can be too high."], "caution": "Some of these results are doubtful; see the notes after them.", "structure": {"cell": {"a": 10.873, "b": 4.187, "c": 5.209, "beta": 104.12}, "sites": [["Sr", "2a", 0, 0, 0], ["Mg", "4i", 0.3404, 0, 0.4206], ["Cu", "4i", 0.2672, 0, 0.8883]], "relaxed_in": "r²SCAN", "starting_structure": "a calculated one from the Alexandria database"}, "values": {"filled_shells": {"Cu 3d": {"electrons_per_atom": 9.9, "centre_eV": -3.09, "lower_mark_eV": -3.7, "upper_mark_eV": -2.4}}, "states_at_the_fermi_level_per_eV_per_atom": 0.47, "mean_states_per_eV_per_atom_in_ranges_from_the_fermi_level": {"−1.5 to 0 eV": 0.4, "−0.3 to 0 eV": 0.49, "0 to 0.3 eV": 0.45, "0 to 1.5 eV": 0.52}, "shares_at_the_fermi_level_percent": {"Sr 4d": 31, "Cu 3d": 6, "the rest": 63}, "states_at_the_fermi_level_per_eV_per_atom_of_its_element": {"Sr 4d": 0.74, "Cu 3d": 0.066}}, "ground_state": {"method": "r²SCAN", "program": "our DFT code", "energy_above_hull_meV_per_atom": 48, "magnetic_order": "none"}, "notes_on_the_results": {"notes": ["Within 1.5 eV of the Fermi level the density of states, per eV and atom and averaged over about 0.1 eV, is highest (0.62) at +0.65 eV. Within 1.5 eV of the Fermi level it is lowest (0.32) at −0.70 eV.", "The rest of the states lies in shells that aren't named, such as most elements' outer s, or in no orbital, as between the atoms. At the Fermi level it is so large that the named shells are a poor description. Most metals' empty p shells aren't projected on, so their neighbours' counts and shares take in part of that weight."]}, "run_times": {"this_property": ["Our DFT code, r²SCAN single point with density of states, 2 runs (5 atoms, 567 k-points, 3,757-point k-mesh for the density of states): 24 to 26 s each on 16 vCPUs (AMD EPYC).", "Of these, the runs added for the analysis of the shells (methods run: r²SCAN) used 6.9 vCPU-minutes.", "Of these, the runs added for the analysis of the Fermi level (methods run: r²SCAN) used 6.4 vCPU-minutes.", "A calculation may also rest on runs that weren't added for it."]}}